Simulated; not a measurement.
{"formula": "TlVO2(TeO3)", "space_group": "Pna2_1", "property": "orbital make-up of the electronic states", "method": {"name": "r²SCAN, with Löwdin's projections of the states", "program": "our DFT code", "known_error": "In our tests on 61 crystals, our DFT code and VASP agreed within 0.05 eV on a centre and 1 point on a share nine times in ten, but another choice of orbitals often changes a share by 10 to 60% of itself, and typically moves a centre by 0.1 eV, or by 0.3 for an early metal's d and 0.7 for a metal's p."}, "notes": ["Our DFT code projects the states on free atoms' orbitals, made orthogonal by Löwdin's method, and our own script averages over energy, so counts and shares are approximate.", "A shell's centre is the mean energy of the middle 80% of its filled states, over all its element's atoms, and its marks are the means around their 10% and 90% points. Its count includes its share of the bonds, so a formally empty shell has one too.", "What a shell has below the lowest energy that is counted, as in the 2s bands of N, O and F, is left out, so its count can be short.", "Energies are from the valence-band top, and states are counted down to −12 eV, or −17 for Tl 6s and Te 5s. A shell may have gaps between its marks, so its centre is a mean and needn't be a level. Weight in a distant band can pull a mark far out, and the centre too.", "The shares of the highest filled and the lowest empty state are means over any states that are degenerate with them. Those within 0.3 eV can differ, since a flatter band nearby can outweigh that state.", "The rest of the states lies in shells that aren't named, such as most elements' outer s, or in no orbital, as between the atoms. Most metals' empty p shells aren't projected on, so their neighbours' counts and shares take in part of that weight.", "These states are calculated without spin–orbit coupling, which would split Te 5p and Tl 6p.", "The remaining notes are on the crystal's structure and ground state.", "In our tests on thirteen oxides of pentavalent V, the gap in r²SCAN was from 13% narrower than the measured one to 30% wider, and more often wider."], "values": {"filled_shells": {"Tl 6s": {"electrons_per_atom": 1.9, "centre_eV": -2.35, "lower_mark_eV": -5.0, "upper_mark_eV": -0.2}, "Tl 6p": {"electrons_per_atom": 0.5, "centre_eV": -2.73, "lower_mark_eV": -5.1, "upper_mark_eV": -0.7}, "V 3d": {"electrons_per_atom": 2.9, "centre_eV": -3.41, "lower_mark_eV": -5.2, "upper_mark_eV": -1.4}, "Te 5s": {"electrons_per_atom": 1.3, "centre_eV": -8.12, "lower_mark_eV": -10.2, "upper_mark_eV": -0.9}, "Te 5p": {"electrons_per_atom": 1.8, "centre_eV": -4.21, "lower_mark_eV": -6.0, "upper_mark_eV": -1.0}, "O 2p": {"electrons_per_atom": 4.8, "centre_eV": -2.65, "lower_mark_eV": -5.3, "upper_mark_eV": -0.8}}, "shares_within_0.3_eV_of_the_valence_band_top_percent": {"O 2p": 61, "Tl 6s": 23, "Te 5p": 4, "Te 5s": 4, "V 3d": 4, "Tl 6p": 2, "the rest": 2}, "shares_within_0.3_eV_of_the_conduction_band_bottom_percent": {"V 3d": 69, "O 2p": 20, "Te 5p": 5, "Tl 6p": 3, "the rest": 3}, "shares_of_the_highest_filled_state_percent": {"O 2p": 65, "Te 5p": 12, "Te 5s": 10, "Tl 6s": 9, "V 3d": 3, "the rest": 2}, "shares_of_the_lowest_empty_state_percent": {"V 3d": 70, "O 2p": 19, "Tl 6p": 5, "Te 5p": 2, "the rest": 3}}, "structure": {"cell": {"a": 7.287, "b": 8.646, "c": 7.902}, "sites": [["Tl", "4a", 0.0273, 0.1055, 0], ["V", "4a", 0.2254, 0.7417, 0.1245], ["Te", "4a", 0.0226, 0.5361, 0.8121], ["O", "4a", 0.064, 0.1731, 0.6501], ["O", "4a", 0.1005, 0.5528, 0.0465], ["O", "4a", 0.1288, 0.6334, 0.3546], ["O", "4a", 0.2282, 0.8203, 0.9325], ["O", "4a", 0.2422, 0.4214, 0.76]], "relaxed_in": "r²SCAN", "starting_structure": "a calculated one from the Materials Project"}, "ground_state": {"method": "r²SCAN", "program": "our DFT code", "energy_above_hull_meV_per_atom": 0, "magnetic_order": "none"}, "run_times": {"this_property": ["Our DFT code, r²SCAN single point with density of states (32 atoms, 48 k-points, 392-point k-mesh for the density of states): 2.0 min on 16 vCPUs (AMD EPYC)."]}}